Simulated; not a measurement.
{"formula": "USe2Br2", "space_group": "P-1", "property": "refractive index and optical absorption", "method": {"name": "r²SCAN+rVV10 by independent particles, moved to HSE06's gap, without excitons, local fields, phonons or spin–orbit coupling", "program": "dft", "known_error": "We have no test on magnets, and in our tests on 54 other crystals with direct gaps over 1.2 eV, it missed the refractive index measured below the gap by 3% on average."}, "notes": ["Spin–orbit coupling, which is left out, splits a partly filled f shell, and may change the gap and this spectrum markedly.", "The onsets share the error of HSE06's gap. We have no test on such magnets, and in our tests on four magnetic dioxides of actinides HSE06 missed the measured gap by 0.3 eV on average.", "The remaining notes are on the crystal's structure and ground state.", "A partly filled 5f shell has several states in r²SCAN, and a calculation can end in one that is up to 0.1 eV per atom above the lowest, with another gap and another ranking of the magnetic orders.", "The ground state's moments on uranium are the spins alone, without the orbital moments that spin–orbit coupling brings. The real moments on uranium, and their order, may be quite different, or they may vanish.", "r²SCAN puts the filled 5f levels of uranium too high and the empty ones too low, so the real gap may be much wider than r²SCAN's, as it was by 1.5 to 2 eV in our tests of three dioxides.", "With spin–orbit coupling a gap in r²SCAN+rVV10 is usually too narrow, so it needn't be nearer the real one than the gap without.", "r²SCAN+rVV10 can choose the wrong magnetic order, or give one to a crystal that really has none."], "caution": "Some of these results are doubtful; see the notes after them.", "values": {"refractive_index_at_long_wavelengths": 2.25, "electronic_permittivity": 5.05, "refractive_index_at_589_nm": 2.41, "refractive_index_at_589_nm_by_polarisation": {"at 13° from c": 2.28, "at 42° from a": 2.47, "at 15° from b": 2.48}, "birefringence_at_long_wavelengths": 0.154, "birefringence_at_589_nm": 0.199, "abbe_number": null, "onset_of_direct_absorption_at_1_per_μm_eV": 2.31, "onset_above_band_gap_eV": 0.04, "onset_of_direct_absorption_at_10_per_μm_eV": 2.76, "direct_absorption_at_589_nm_per_μm": 0, "efficiency_of_an_ideal_solar_cell_0.5_μm_thick_by_direct_absorption_percent": 14.2}, "structure": {"cell": {"a": 7.125, "b": 7.47, "c": 7.485, "alpha": 66.5, "beta": 67.18, "gamma": 61.52}, "sites": [["U", "2i", 0.1438, 0.2078, 0.0019], ["Se", "2i", 0.0733, 0.5891, 0.6704], ["Se", "2i", 0.2494, 0.4645, 0.1275], ["Br", "2i", 0.1874, 0.9789, 0.7486], ["Br", "2i", 0.407, 0.8392, 0.2515]], "relaxed_in": "r²SCAN+rVV10", "starting_structure": "a calculated one from the Open Quantum Materials Database"}, "ground_state": {"method": "r²SCAN+rVV10", "program": "dft", "energy_above_hull_meV_per_atom": 0, "magnetic_order": "antiferromagnetic"}, "notes_on_the_results": {"notes": ["Every transition is moved up by 1.33 eV, which makes the least direct gap 2.31 eV, as in HSE06. The band gap in HSE06 is 2.27 eV, and without phonons nothing is absorbed between the two.", "The transition across r²SCAN+rVV10's least direct gap is forbidden or nearly so: its Kane energy 2|p|²/m is under 0.01 eV. No transition at that point up to 3.0 eV higher has a mean Kane energy of 1 eV.", "Some polarisation reaches 1 per μm at 2.31 eV, and at 2.43 eV all of them do, a spread of 0.13 eV. The first polarisation lies at 34° from a and the last at 31° from c, 67° apart.", "Up to 9 eV, the mean ε₂, smoothed by 0.1 eV, has peaks of 1.6 at 2.8 eV, 1.5 at 3.2 eV, 3.0 at 3.8 eV and 6.7 at 7.2 eV.", "The mean index rises by 0.1482 from 656 to 486 nm, for an Abbe number of 9.5, which doesn't count, since the crystal absorbs at or near those wavelengths.", "Sunlight (AM1.5G) offers 9.5 mA/cm² above the band gap of 2.27 eV, of which a film 500 nm thick on a mirror, with no reflection at its front, absorbs 7.9. With only the radiative loss of a perfect absorber with that gap, a film's efficiency would be 14.2%. That is as uncertain as the absorption near the edge.", "The shift exceeds the gap that it corrects, so the strength of the absorption near the edge is uncertain. Where that absorption is strong, the index is uncertain too, even at long wavelengths. In a magnet one shift for all transitions is crude, and those within an ion's own shell, which colour many such crystals, are missing. Local fields would lower the index and the absorption most for light polarised perpendicular to its layers. In our tests on four layered semiconductors, that index less the one within the layers was 0.2 to 0.6 too high, so a large birefringence may be half the real one, and a small one many times too small or of the wrong sign. With uranium, spin–orbit coupling could lower the edge by anything from almost nothing to about 1.2 eV, and no value from this spectrum is corrected for that. If p, d or f levels of uranium form a band edge, spin–orbit coupling mixes them, which can brighten a weak or forbidden transition, though not one that parity forbids, and can shrink the spread between polarisations. r²SCAN+rVV10 misplaces the f levels of uranium, so the transitions from or to them are unreliable."]}, "run_times": {"this_property": ["HSE06 single point with band energies, 2 runs (20 atoms, 18 k-points, bands at 9 k-points, spin-polarised): 18 to 19 min each on 32 vCPUs (AMD EPYC).", "PBEsol+U single point, 2 runs (20 atoms, 4 k-points, spin-polarised): 62 to 97 s each on 4 vCPUs (Intel Xeon).", "PBEsol+U search for the lowest filling of the orbitals (20 atoms, 4 k-points, spin-polarised, light settings): 1.7 min on 4 vCPUs (AMD EPYC 9R45).", "r²SCAN+rVV10 single point with independent-particle optics (20 atoms, 72 k-points, 156 empty bands, k·p interpolation between the k-points, spin-polarised): 7.5 min on one H100 GPU.", "r²SCAN+rVV10 single point with independent-particle optics (20 atoms, 72 k-points, 1 k-point for the optics, 80 empty bands, spin-polarised): 5.2 min on 16 vCPUs (Intel Xeon).", "Together these used 21 vCPU-hours and 7.5 min of an H100."]}}